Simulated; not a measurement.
{"formula": "NbZnAl", "space_group": "Imma", "property": "orbital make-up of the electronic states", "method": {"name": "r²SCAN, with Löwdin's projections of the states", "program": "our DFT code", "known_error": "In our tests on 61 crystals, our DFT code and VASP agreed within 0.05 eV on a centre and 1 point on a share nine times in ten, but another choice of orbitals often changes a share by 10 to 60% of itself, and typically moves a centre by 0.1 eV, or by 0.3 for an early metal's d and 0.7 for a metal's p."}, "notes": ["Our DFT code projects the states on free atoms' orbitals, made orthogonal by Löwdin's method, and our own script averages over energy, so counts and shares are approximate.", "A shell's centre is the mean energy of the middle 80% of its filled states, over all its element's atoms, and its marks are the means around their 10% and 90% points. Its count includes its share of the bonds, so a formally empty shell has one too.", "In our tests against measurement (in arXiv:1505.05245 and arXiv:2007.11150), r²SCAN put the d states of Zn and Cd 1.6 to 3.2 eV too high.", "Energies are from the Fermi level, and states are counted down to −17 eV. A shell may have gaps between its marks, so its centre is a mean and needn't be a level. Weight in a distant band can pull a mark far out, and the centre too.", "Densities of states are of both spins, and are converged to about 5%, except beside narrow peaks and in dips. Those at the Fermi level are averaged over about 0.1 eV, so beside a steep edge they take in its tail.", "The rest of the states lies in shells that aren't named, such as most elements' outer s, or in no orbital, as between the atoms. Most metals' empty p shells aren't projected on, so their neighbours' counts and shares take in part of that weight."], "values": {"filled_shells": {"Nb 4d": {"electrons_per_atom": 4.5, "centre_eV": -1.88, "lower_mark_eV": -5.0, "upper_mark_eV": -0.6}, "Zn 3d": {"electrons_per_atom": 9.9, "centre_eV": -7.84, "lower_mark_eV": -8.4, "upper_mark_eV": -7.4}, "Al 3p": {"electrons_per_atom": 2.7, "centre_eV": -3.77, "lower_mark_eV": -8.0, "upper_mark_eV": -1.1}}, "states_at_the_fermi_level_per_eV_per_atom": 0.12, "mean_states_per_eV_per_atom_in_ranges_from_the_fermi_level": {"−1.5 to 0 eV": 0.67, "−0.3 to 0 eV": 0.16, "0 to 0.3 eV": 0.21, "0 to 1.5 eV": 0.36}, "shares_at_the_fermi_level_percent": {"Nb 4d": 74, "Al 3p": 13, "Zn 3d": 2, "the rest": 11}, "states_at_the_fermi_level_per_eV_per_atom_of_its_element": {"Nb 4d": 0.26, "Zn 3d": 0.005, "Al 3p": 0.046}}, "structure": {"cell": {"a": 4.983, "b": 5.131, "c": 7.115}, "sites": [["Nb", "4e", 0, 0.25, 0.6286], ["Zn", "4c", 0.25, 0.25, 0.25], ["Al", "4a", 0, 0, 0]], "relaxed_in": "r²SCAN", "starting_structure": "a calculated one from the Alexandria database"}, "ground_state": {"method": "r²SCAN", "program": "our DFT code", "energy_above_hull_meV_per_atom": 0, "magnetic_order": "none"}, "notes_on_the_results": {"notes": ["Within 1.5 eV of the Fermi level the density of states, per eV and atom and averaged over about 0.1 eV, is highest (1.23) at −1.05 eV. It stays above half of that from −1.58 to −0.88 eV, which reaches beyond those 1.5 eV. Within 1.5 eV of the Fermi level it is lowest (0.084) at −0.05 eV."]}, "run_times": {"this_property": ["Our DFT code, r²SCAN single point with density of states (6 atoms, 9×9×9 k-mesh, 16×16×16 k-mesh for the density of states): 13 s on 16 vCPUs (AMD EPYC)."]}}